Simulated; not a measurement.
{"formula": "MnFe3V2(PO4)6", "space_group": "P1", "property": "band gap and magnetic moments under pressure", "method": {"name": "r²SCAN+U (U = 1.7 eV on Mn, 2.5 eV on Fe and 1 eV on V), from cells of slightly less and more volume with the shape and atoms relaxed, at 0 K", "program": "dft", "known_error": "In our tests of r²SCAN on nine mostly stiff crystals without moments, the gap's dE/d ln V was on average 1.0 eV from the measured one and its dE/dP 7 meV per GPa, though a soft crystal's error per GPa can be many times that, and those tests say nothing of a magnet's slopes."}, "notes": ["The remaining notes are on the crystal's structure and ground state.", "In our tests on oxides, the gap in r²SCAN with a U missed measured ones by 0.5 eV on average, and was about as often too wide as too narrow.", "r²SCAN+U can choose the wrong magnetic order, or give one to a crystal that really has none.", "With a U, an order of the d orbitals can distort a crystal far more than it really does."], "caution": "Some of these results are doubtful; see the notes after them.", "structure": {"cell": {"a": 8.224, "b": 8.346, "c": 8.454, "alpha": 61.13, "beta": 62.06, "gamma": 62.22}, "sites": [["Mn", "1a", 0, 0, 0], ["Fe", "1a", 0.2168, 0.206, 0.2048], ["Fe", "1a", 0.5085, 0.4968, 0.5016], ["Fe", "1a", 0.7171, 0.7073, 0.7038], ["V", "1a", 0.3616, 0.3531, 0.3539], ["V", "1a", 0.8625, 0.8513, 0.851], ["P", "1a", 0.1122, 0.3993, 0.8061], ["P", "1a", 0.3145, 0.898, 0.5992], ["P", "1a", 0.4053, 0.8077, 0.1022], ["P", "1a", 0.6126, 0.305, 0.9039], ["P", "1a", 0.81, 0.1028, 0.4036], ["P", "1a", 0.9121, 0.6046, 0.3052], ["O", "1a", 0.0401, 0.2402, 0.8499], ["O", "1a", 0.1082, 0.9076, 0.7459], ["O", "1a", 0.1171, 0.4514, 0.2883], ["O", "1a", 0.1863, 0.3574, 0.9596], ["O", "1a", 0.2492, 0.8532, 0.026], ["O", "1a", 0.2647, 0.4168, 0.605], ["O", "1a", 0.3027, 0.1032, 0.4466], ["O", "1a", 0.3628, 0.9603, 0.1757], ["O", "1a", 0.3674, 0.7456, 0.5206], ["O", "1a", 0.4175, 0.6034, 0.2571], ["O", "1a", 0.4579, 0.2876, 0.1033], ["O", "1a", 0.4646, 0.8539, 0.6819], ["O", "1a", 0.5437, 0.347, 0.7466], ["O", "1a", 0.6044, 0.2584, 0.4222], ["O", "1a", 0.6109, 0.7936, 0.9504], ["O", "1a", 0.6867, 0.4603, 0.8627], ["O", "1a", 0.7572, 0.5318, 0.3398], ["O", "1a", 0.7706, 0.1021, 0.9176], ["O", "1a", 0.7981, 0.9468, 0.6065], ["O", "1a", 0.8441, 0.0313, 0.2561], ["O", "1a", 0.8676, 0.6706, 0.4628], ["O", "1a", 0.9268, 0.7648, 0.1035], ["O", "1a", 0.956, 0.6013, 0.7918], ["O", "1a", 0.967, 0.1789, 0.3593]], "relaxed_in": "r²SCAN+U (U = 1.7 eV on Mn, 2.5 eV on Fe and 1 eV on V)", "starting_structure": "a calculated one from the Materials Project"}, "values": {"gap_slope_with_pressure_meV_per_GPa": 4.0, "gap_slope_with_log_volume_eV": -0.61, "least_direct_gap_slope_with_log_volume_eV": -0.6, "log_moment_slope_with_log_volume": 0.14, "hydrostatic_bulk_modulus_GPa": 151}, "ground_state": {"method": "r²SCAN+U", "program": "dft", "energy_above_hull_meV_per_atom": 54, "band_gap_eV": 1.49, "magnetic_order": "ferrimagnetic"}, "notes_on_the_results": {"notes": ["With 2% less and more volume (steps of 0.02 in ln V), and the shape and atoms relaxed, in the same magnetic order, the pressure changes by +3.16 and −2.86 GPa, which is a bulk modulus of 151 GPa. Each 1% of volume changes a by 0.35%, b by 0.36% and c by 0.48%, and the angles too.", "The r²SCAN+U gap changes by +13 meV when squeezed and by −12 meV when stretched, so dE/d ln V is −0.61 eV and dE/dP is 4.0 meV per GPa.", "The least direct gap changes by +12 meV when squeezed and by −12 meV when stretched, so its dE/d ln V is −0.60 eV and its dE/dP is 4.0 meV per GPa.", "The integral of the spin density's size, which is 0.64 μB per atom, changes by −0.28% when squeezed and by +0.29% when stretched, so d ln m/d ln V is 0.14. The net moment doesn't change.", "A slope of under 1 eV in the volume is within the method's error, so even its sign is unsure.", "The remaining notes are on the crystal's structure and ground state.", "The crystal's relaxation began in space group R3 with 36 atoms in the primitive cell, and didn't keep that symmetry."]}, "run_times": {"this_property": ["r²SCAN+U relaxation in a fixed cell, 11 runs (36 atoms, 120 k-points, spin-polarised): from 2.8 min (1 step) to 22 min (8 steps) on 16 vCPUs (Intel Xeon), summing to 2.3 h.", "r²SCAN+U single point with band energies, 3 runs (36 atoms, 120 k-points, spin-polarised): from 2.1 min to 3.4 min (both of those: bands at 51 k-points) on 16 vCPUs (Intel Xeon), summing to 8.5 min.", "Together these used 39 vCPU-hours."]}}